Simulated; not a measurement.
{"formula": "CdSO4·H2O", "space_group": "P2_1/c", "property": "point defect", "of": {"defect": "Cd vacancy"}, "method": {"name": "r²SCAN supercell at one k-point, searched from several starting structures in PBEsol, corrected for its size, and set against HSE06's band edges", "program": "VASP 6.6.1, with our DFT code for the band edges and the permittivity, and pydefect 0.10.1 for the correction"}, "notes": ["Charges from +2 to −2 were calculated, in a supercell of 108 atoms whose images lie 10.6 Å apart. There, at one mean-value k-point, away from Γ, VASP relaxed 51 defect structures with PBEsol, and then, with r²SCAN, the best at each charge that the defect held. A relaxation stops, often at its first step in the second functional, once it is predicted to gain under 4 meV more in the first or 8 meV in the second, and that gain is counted. One that runs out of steps may have up to 50 meV left. The size correction (after Kumagai and Oba) uses a static permittivity of 6.5 to 7.8 by axis.", "Each charge's spin was chosen at a k-point that splits degenerate levels, and in PBEsol unless another came close there, so a higher one may be the true one. Only the nearest neighbours are listed, so longer bonds may be left out.", "The remaining notes are on the crystal's structure and ground state.", "The gap in r²SCAN is typically 20 to 30% too narrow, by our tests."], "caution": "Some of these results are doubtful; see the notes after them.", "values": {"stable_charges": null, "transition_levels": null, "formation_energy_with_fermi_level_at_valence_band_top_eV": null, "formation_energy_with_fermi_level_in_mid_gap_eV": null}, "structure": {"cell": {"a": 7.646, "b": 7.438, "c": 8.168, "beta": 122.5}, "sites": [["Cd", "4e", 0.2162, 0.2389, 0.4547], ["H", "4e", 0.2071, 0.5199, 0.6908], ["H", "4e", 0.4267, 0.0696, 0.3003], ["S", "4e", 0.2562, 0.6185, 0.2425], ["O", "4e", 0.1135, 0.7356, 0.6148], ["O", "4e", 0.1328, -0.0001, 0.7885], ["O", "4e", 0.2771, 0.098, 0.235], ["O", "4e", 0.3302, 0.5142, 0.1349], ["O", "4e", 0.4351, 0.6979, 0.4161]], "relaxed_in": "r²SCAN", "starting_structure": "a calculated one from the Materials Project"}, "ground_state": {"method": "r²SCAN", "program": "our DFT code", "energy_above_hull_meV_per_atom": 0, "magnetic_order": "none"}, "notes_on_the_results": {"notes": ["The band edges are HSE06's, by our DFT code, 5.6 eV apart. Aligned by the mean electrostatic potential, HSE06's valence-band top lies 0.81 eV below r²SCAN's, and its conduction-band bottom 0.42 eV above r²SCAN's, whose gap is 4.39 eV with the supercell's settings. Unless it is said below, a deep level stays put while those edges move, so its depth changes by that edge's shift.", "The defect's levels aren't settled, since at a charge of +2 a run didn't finish or didn't settle.", "The study goes on without counting those runs of the defect, so none of the numbers below is settled. As the Fermi level rises through the gap, the defect's charge goes from +2 to −1, then −2. (+2/−1) isn't settled: it comes out 1.14 eV above the valence-band top and 4.49 eV below the conduction-band bottom, but would move towards the trapped hole's level by as much as that one is too deep, divided by its change of charge. The crossing (+2/−2) doesn't depend on that, and lies 1.49 eV above the valence-band top. (−1/−2) lies 2.57 eV above the valence-band top and 3.06 eV below the conduction-band bottom: its hole traps itself on a pair of O that were 2.42 Å apart. That comes from the closed shell's own orbital, counted from the band edge, which avoids the self-interaction that spreads such a carrier. This level moves with that edge, so HSE06's shift is no part of its depth.", "At a charge of −2, its 6 nearest O (at first 2.26 to 2.41 Å away) move by up to 0.3 Å outwards. At a charge of +2, with two unpaired electrons and 98% of the atoms' spin on two O, one H atom nearby moves 2.0 Å, and then has 1 O at 1.03 Å, and two O have formed a bond of 1.22 Å. At a charge of −1 the defect has the trapped hole. It is shared by two O, which close from 2.42 to 2.21 Å and hold 54% and 38% of its orbital.", "Formation energy, not settled: 1.40 eV with the Fermi level in mid-gap (1.05 eV at the valence-band top and −4.22 eV at the conduction-band bottom), under the conditions of growth that favour the defect most, with a chemical potential, counted from the element at 0 K, of −2.91 eV for Cd, in equilibrium with O₂ gas at 1000 K and 1 bar, solid CdSO₄ from the Materials Project and solid (H₃O)HSO₄ from the Materials Project. Under the conditions that favour it least, it costs 1.92 eV more. Where the energy is below zero, the defect would form until it had moved the Fermi level.", "At a charge of −1 the defect can capture an electron from the conduction-band bottom, which frees 3.06 eV. Its luminescence isn't settled, since its levels aren't, so these numbers are only for information. The atoms then move, by 5.3 amu^½ Å in mass-weighted distance, and give 1.61 eV to phonons, so the emission peaks at 1.44 eV. Of that relaxation, 0.39 eV is the correction for the cell's size, mostly for the ions' polarisation beyond it. The motion and its forces are only those within the cell. By the forces that set off that motion, the phonons' mean energy is 99 meV, and so the Huang–Rhys factor is 16. That makes the band 0.94 eV wide at half its height in the cold, and 0.96 eV at 300 K. The two states' parabolas cross 0.32 eV up, which is the classical barrier to capture without light. Any error in HSE06's gap passes into these energies.", "At a charge of +2 at least one starting structure didn't settle, or rearranged the whole cell, and is left out. At a charge of 0 or above, the vacancy's holes can bond the anions around it in many ways. So further starting structures brought those anions together, or moved one towards the empty site. The most promising new structures, if any, were also relaxed in r²SCAN, and count where it finds them clearly lower. A still lower one isn't ruled out."], "on_the_method": {"known_error": "This sort of defect wasn't checked systematically, but donors' levels deeper than 0.1 eV were 0.4 eV from measured ones on average, and anion vacancies' 0.6 eV; formation energies were 0.5 eV off for Schottky and Frenkel pairs, nearly all in halides, and a like calculation of neutral oxygen vacancies was 0.8 eV off."}}, "run_times": {"this_property": ["Our DFT code, r²SCAN single point (36 atoms, 3×3×3 k-mesh): 8 s on 4 vCPUs (AMD EPYC).", "Our DFT code, HSE06 single point (36 atoms, 20 k-points): 95 s on 16 vCPUs (AMD EPYC).", "Our DFT code, r²SCAN single point with band energies (36 atoms, 48 k-points, bands at 4 k-points): 8 s on 16 vCPUs (AMD EPYC).", "Our DFT code, r²SCAN DFPT Γ-point phonons, permittivity and Born charges with their ground state (36 atoms, 3×3×3 k-mesh, further k-points of its own for the field's response): 82 s on 16 vCPUs (AMD EPYC).", "pydefect, finite-size charge corrections, 48 runs: 2 to 6 s each on 4 vCPUs, summing to 2.0 min.", "Its runs, timed or not, include those on the perfect crystal, and any on an element, but not those behind its hull of competing phases."]}}